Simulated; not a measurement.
{"formula": "Rh3SnB", "space_group": "R-3m", "property": "plasma frequency and Fermi velocity", "method": {"name": "r²SCAN", "program": "The DFT code and BoltzTraP2 26.3.1", "known_error": "In our tests on 28 metals, its plasma frequencies missed the measured ones by 13% in the median and were mostly too high, most of all in the magnets Fe and FeSn, at 1.7 and 2.6 times the measured."}, "notes": ["BoltzTraP2 interpolated the bands from 165 irreducible k-points. The sums over the Fermi surface are at 300 K, without spin–orbit coupling. The plasma frequency is Drude's, unscreened. All electrons are taken to have one mean free path λ, which isn't calculated. Correlations that make electrons heavier are left out."], "caution": "The crystal's structure or ground state is in some doubt; see the notes after the results.", "structure": {"cell": {"a": 5.545, "c": 16.039}, "sites": [["Rh", "18h", 0.1634, 0.8366, 0.4212], ["Sn", "6c", 0, 0, 0.1075], ["B", "6c", 0, 0, 0.3304]], "relaxed_in": "r²SCAN", "starting_structure": "a calculated one from the Alexandria database"}, "values": {"plasma_frequency_eV": 2.89, "rms_fermi_velocity_1e5_m_per_s": 2.71, "resistivity_times_mean_free_path_1e-16_ohm_m2": 17.8, "lowest_plasma_frequency_eV": 2.63, "highest_plasma_frequency_eV": 3.35, "resistivity_times_mean_free_path_along_best_axis_1e-16_ohm_m2": 14.4, "resistivity_times_mean_free_path_along_worst_axis_1e-16_ohm_m2": 20.1}, "ground_state": {"method": "r²SCAN", "program": "dft", "energy_above_hull_meV_per_atom": 40, "magnetic_order": "none"}, "notes_on_the_results": {"notes": ["The plasma frequency is 2.63 eV in the ab plane and 3.35 along c, with a root mean square of 2.89. On their own k-mesh, these sums have 0.62 states per eV and atom at the Fermi level.", "The resistivity times λ is 20.1 × 10⁻¹⁶ Ω m² in the ab plane and 14.4 along c, with a harmonic mean of 17.8.", "The remaining notes are on the crystal's structure and ground state.", "The crystal lies 40 meV per atom above another structure of this formula, one from OQMD in space group P4/mbm."]}, "run_times": {"this_property": ["r²SCAN single point with band energies (10 atoms, 7×7×7 k-mesh, bands at 72 k-points): 19 s on 4 vCPUs (Intel Xeon).", "r²SCAN single point with band energies, 2 runs (10 atoms, 7×7×7 k-mesh): 5 s (bands at 165 k-points) and 15 s (bands at 320 k-points) on 16 vCPUs.", "BoltzTraP2, band interpolation and Boltzmann transport, 2 runs (10 atoms, 6 bands): 2 s (72 irreducible k-points) and 2 s (165 irreducible k-points) on 4 vCPUs (Intel Xeon).", "Together these used 6.9 vCPU-minutes."]}}